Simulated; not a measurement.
{"fragment": "CH4", "formula": "CH4", "face": "η₂-CuAl(001)", "about": "Part of a network of reactions for the thermal atomic layer deposition of CuAl on itself. The slab was cut from the crystal at rev-vdW-DF2's lattice (a = 12.064, b = 4.085, c = 6.914 Å), and is 11.3 Å thick, with its lowest 70% of atoms held and Al and Cu outermost. That cell is monoclinic, with β = 124.9°. In rev-vdW-DF2 it had the lowest surface energy of 43 endings of 6 low-index faces that aren't polar, each in its smallest cell, at chemical potentials midway between those of the film's equilibria with its two neighbouring solids. In rev-vdW-DF2's tests of this slab with Cl, CO and an adatom, a finer k-mesh than the energies' moved an energy of adsorption by up to 0.02 eV (1.6%), a wider cell (where the site was the same) by 0.01 eV (1.1%), and more held layers by 0.05 eV (3.6%), where the percentages are of those energies' mean size. The film is taken to be this form of the crystal, though it may grow in another, or be amorphous.", "method": "Plane-wave PAW DFT. rev-vdW-DF2 made the structures and vibrations, from starts that learned potentials proposed, and r²SCAN+rVV10, optB88-vdW and RPBE are single points on those structures. optB88-vdW is close kin to rev-vdW-DF2, so their agreement shows little, and RPBE has no dispersion, so it binds large fragments too weakly. A star marks what is adsorbed. Each fragment is alone in its cell on a clean face, where a film that grows is crowded and rough. Energies are electronic, with no zero-point energy unless they say so. The slab is Al60Cu55, with its lowest 80 atoms held, in a cell of 1.23 nm² by 30 Å, with a dipole correction. Its k-mesh is 2×2 shifted for structures and 3×3 shifted for energies, which are extrapolated from a Gaussian smearing of 0.2 eV. Each energy had a search for lower electronic states. rev-vdW-DF2's also tested for a magnet, and the other methods have spin only where it found one. Free molecules and solids were relaxed in rev-vdW-DF2 too, in cells and meshes of their own, and each method has one cutoff for them and the slab. Atoms count as bonded within 1.22 times the sum of their covalent radii plus 0.1 Å, and hollows of different stacking aren't told apart. Wavenumbers are with the slab held still, so by the reduced mass the stretch of a bond to one of its atoms is too low, by up to about half where that atom is much the lighter.", "search": "The learned potential PET-MAD relaxed 32 starts, which were made by docking it at random sites. It then tried 16 changes to the lowest. Another learned potential relaxed 96 more starts. DFT relaxed 5 of the proposed structures.", "known_errors": ["Against 9 binding energies of H, O and small molecules on Ru, Rh and Ir, derived from measurements, the mean absolute error was 0.33 eV (29% of the mean size) in rev-vdW-DF2, 0.49 (43%) in r²SCAN+rVV10, 0.33 (29%) in optB88-vdW and 0.29 (25%) in RPBE. In rev-vdW-DF2, all of them were too strong. RPBE's error is mostly that of NH₃ and two alkanes, which it binds too weakly or not at all. In rev-vdW-DF2, 7 differences between them of over 0.2 eV (0.61 on average) were 25% off, and 100% had the right sign. So rev-vdW-DF2 missed our pass mark (0.2 eV and 25%, with differences under 50% off and 85% right in sign). Trends between faces are barely tested. No measured case had a halogen, a precursor or a large ligand, or was on Mo or a compound.", "A random 75 early fragments were searched again, about three times as hard and from another seed. In rev-vdW-DF2 that found a state over 0.1 eV lower (3% of a mean formation energy) in 6 of them, by at most 0.8 eV. The larger ones among them had had about 50 to 65 starts on PET-MAD, where later ones have 112."], "adsorption_energy_eV": {"reaction": "CH4(g) → CH4*", "rev-vdW-DF2": -0.13, "r²SCAN+rVV10": -0.14, "optB88-vdW": -0.17, "RPBE": 0.05, "range": "0.22 eV, 180% of their mean size (0.04 eV without RPBE)", "signs": "differ, but only by RPBE's"}, "desorption": {"about": "Whole, by detailed balance with an ideal gas, assuming that every collision sticks with no barrier, on 15 sites a nm². It may react sooner. The adsorbate's atoms vibrate harmonically on a rigid slab, with imaginary modes and those under 50 cm⁻¹ raised to that, which understates the entropy of what is loosely bound.", "°C": [200, 300, 400], "rev-vdW-DF2_zero_point_change_on_adsorbing_eV": 0.02, "free_energy_of_adsorption_at_10_Pa_eV": {"rev-vdW-DF2": [0.64, 0.79, 0.93], "r²SCAN+rVV10": [0.63, 0.77, 0.92], "optB88-vdW": [0.61, 0.75, 0.89]}, "log10_rate_constant_per_s": {"rev-vdW-DF2": [11.1, 11.2, 11.2], "r²SCAN+rVV10": [11.0, 11.1, 11.1], "optB88-vdW": [10.8, 10.9, 10.9], "range": [0.3, 0.3, 0.3]}, "unbound_at_this_structure_or_too_weakly_bound_for_a_rate_in": ["RPBE"]}, "in_rev-vdW-DF2": {"bonded": "no bond to the slab", "bonds_to_the_slab_Å": "none, and the nearest contact is 3.27 Å", "own_bonds_Å": {"C1–H2": 1.1, "C1–H3": 1.1, "C1–H4": 1.1, "C1–H5": 1.1}, "bader_charge_e": -0.03, "bader_charges_e": {"C1": -0.02, "H2": -0.01, "H3": -0.01, "H4": -0.0, "H5": 0.01}, "work_function_eV": {"clean": 4.09, "with_it": 4.04}, "largest_move_of_a_slab_atom_Å": 0.01, "wavenumbers_cm-1": "38i 9i 46 58 72 79 1281 1287 1290 1502 1505 2934 3035 3044 3057", "structure_Å": "C1 0.00 0.00 3.29; H2 1.01 -0.06 2.85; H3 -0.54 0.86 2.87; H4 -0.55 -0.92 3.06; H5 0.09 0.12 4.38"}, "run_times": ["a search for a fragment's poses with the learned potential PET-MAD (120 atoms): 147 s on 16 vCPUs (AMD EPYC).", "relaxations with a learned potential, and not DFT (120 atoms): 11 s on one shared H100.", "rev-vdW-DF2 relaxation of a slab, 6 runs (115 to 120 atoms): 109 to 366 s each on 16 vCPUs (AMD EPYC, Intel Xeon).", "rev-vdW-DF2 single point on a slab, with a search for lower electronic states, 3 runs (115 to 120 atoms): 36 to 564 s each on 16 vCPUs (AMD EPYC).", "r²SCAN+rVV10 single point on a slab, with a search for lower electronic states, 2 runs (115 to 120 atoms): 228 to 450 s each on 16 vCPUs (AMD EPYC, Intel Xeon).", "optB88-vdW single point on a slab, with a search for lower electronic states, 2 runs (115 to 120 atoms): 75 to 135 s each on 16 vCPUs (AMD EPYC, Intel Xeon).", "RPBE single point on a slab, with a search for lower electronic states, 2 runs (115 to 120 atoms): 85 to 117 s each on 16 vCPUs (AMD EPYC, Intel Xeon).", "rev-vdW-DF2 force constants of an adsorbate by finite differences in the DFT code (120 atoms): 2,067 s on 16 vCPUs (Intel Xeon)."]}